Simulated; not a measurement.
{"formula": "CdS", "space_group": "R3m", "property": "piezoelectric response", "method": {"name": "r²SCAN+rVV10, from the Berry phases and stresses of strained cells, the Born charges and the vibrations at Γ, at 0 K, with the response to a field in r²SCAN", "program": "dft", "known_error": "In our tests of r²SCAN on three crystals like wurtzite, d₃₃ was 2 to 20% from the measured one, and a soft crystal's coefficients, or those whose electrons' and atoms' parts largely cancel, can be much further off."}, "notes": ["The coefficients are the independent ones of one domain, in Voigt's notation, with x along a and y in the plane of a and b. e is for a held strain, and d for a free crystal. Both change sign in the inverted crystal.", "The remaining notes are on the crystal's structure and ground state.", "The gap in r²SCAN+rVV10 is typically 20 to 30% too narrow, by our tests."], "structure": {"cell": {"a": 4.142, "c": 50.553}, "sites": [["Cd", "3a", 0, 0, 0], ["Cd", "3a", 0, 0, 0.1333], ["Cd", "3a", 0, 0, 0.2666], ["Cd", "3a", 0, 0, 0.4], ["Cd", "3a", 0, 0, 0.5333], ["S", "3a", 0, 0, 0.0502], ["S", "3a", 0, 0, 0.1835], ["S", "3a", 0, 0, 0.3168], ["S", "3a", 0, 0, 0.4502], ["S", "3a", 0, 0, 0.5835]], "relaxed_in": "r²SCAN+rVV10", "starting_structure": "a calculated one from the Alexandria database"}, "values": {"largest_longitudinal_e_C_per_m2": 0.48, "largest_longitudinal_d_pC_per_N": 10.5, "largest_shear_d_pC_per_N": 16.2, "size_of_hydrostatic_d_pC_per_N": 0.3, "largest_longitudinal_g_mV_m_per_N": 119, "largest_thickness_coupling_k2_percent": 2.9, "largest_shear_thickness_coupling_k2_percent": 6.5, "largest_clamped_film_e31f_C_per_m2": 0.5, "largest_harvesting_figure_GPa": 3.0, "e_C_per_m2": {"e15": -0.22, "e22": 0.06, "e31": -0.25, "e33": 0.48}, "d_pC_per_N": {"d15": -15.5, "d22": 1.1, "d31": -5.4, "d33": 10.4}, "elastic_constants_GPa": {"C11": 85.6, "C12": 55.3, "C13": 47.9, "C33": 94.6, "C44": 13.7, "C14": 1.5}}, "ground_state": {"method": "r²SCAN+rVV10", "program": "dft", "energy_above_hull_meV_per_atom": 0, "magnetic_order": "none"}, "notes_on_the_results": {"notes": ["The longitudinal e is largest in size along c, at +0.48 C/m². Of that, −0.67 comes from the electrons with the atoms held, and +1.15 from the atoms' shifts, which follow the vibration at 231 cm⁻¹ (78% S and 22% Cd, by kinetic energy).", "A plate's most nearly longitudinal thickness vibration has a coupling k² of up to 2.9%, with the plate's normal along c. Along it, the static permittivity with the cell held is 9.0, and the stiffness against stretching is 95 GPa. A shear thickness vibration's k² is up to 6.5%, with the normal along (x, y, z) = (0.00, −0.54, 0.84). Its motion is along (x, y, z) = (0.00, 0.88, 0.48), with an e of 0.33 C/m² in size and a stiffness at zero field of 20.1 GPa. The static permittivity along that normal is 8.9.", "In a film that its substrate holds in the plane, the transverse coefficient e₃₁,f, which is the charge on its faces for a stretch in the plane, is up to 0.50 C/m² in size, with the film's normal along c. With that normal, e₃₁,f is −0.50 C/m² for any stretch in the plane. Of the −0.50, +0.67 comes from the electrons with the atoms held, and −1.17 from the atoms' shifts, which follow the vibration at 231 cm⁻¹ (78% S and 22% Cd, by kinetic energy). The harvesting figure e₃₁,f²/ε is up to 3.0 GPa, with the normal along c, where the film's relative permittivity is 9.3.", "In size, the largest longitudinal d is 10.5 pC/N, along c. The largest voltage coefficient g of a plate with electrodes on its faces, which is d over the free crystal's permittivity, both along its normal, is 119 mV m/N, along c. The largest shear coefficient of any cut is 16.2 pC/N in size, with the field along (x, y, z) = (0.00, −0.51, 0.86), and the shear in a plane that contains the field. The hydrostatic coefficient, which is the polarisation that an equal pressure on all sides gives, is 0.3 pC/N in size. For a field along the polar axis, in whichever sense gives the larger result, the least of the three principal strain coefficients is −5.4 pC/N."]}, "run_times": {"this_property": ["r²SCAN+rVV10 finite-difference Γ-point phonons with their ground state (10 atoms, 100 k-points): 33 s on 16 vCPUs (AMD EPYC).", "r²SCAN DFPT permittivity and Born charges with their ground state (10 atoms, 100 k-points, further k-points of its own for the field's response): 31 s on 16 vCPUs (AMD EPYC).", "r²SCAN+rVV10 single point with Berry-phase polarisation, 5 runs (10 atoms, 8×8×8 k-mesh): 13 to 48 s each on 16 vCPUs, summing to 2.1 min.", "Together these used 51 vCPU-minutes."]}}